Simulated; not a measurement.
{"formula": "Ca2Bi2Se5", "space_group": "P-3m1", "property": "quasiparticle band gap", "method": {"name": "G₀W₀ from r²SCAN, without phonons or spin–orbit coupling, but for the values that name the coupling", "program": "dft", "known_error": "In our tests on nine simple compounds of Tl, Pb or Bi, G₀W₀ from r²SCAN was 0.3 eV too wide on average with spin–orbit coupling."}, "notes": ["For the gap with spin–orbit coupling, each band edge is moved as the coupling moves it in r²SCAN.", "The DFT code gives the quasiparticle levels, and our own scripts extrapolate them in plane waves and k-points and interpolate them onto a denser mesh of k-points.", "The remaining notes are on the crystal's structure and ground state.", "The ground state's two gaps alone don't show whether spin–orbit coupling has inverted the bands."], "values": {"band_gap_eV": 1.62, "gap_type": "direct", "valence_top_at": "Γ", "conduction_bottom_at": "Γ", "least_direct_gap_eV": 1.62, "numerical_error_eV": 0.06, "quasiparticle_weight_at_valence_top": 0.76, "quasiparticle_weight_at_conduction_bottom": 0.79, "gap_between_the_same_states_in_r²SCAN_eV": 1.23, "gap_between_the_same_states_with_bare_exchange_eV": 5.7, "band_gap_with_spin_orbit_eV": 0.93, "least_direct_gap_with_spin_orbit_eV": 0.93}, "structure": {"cell": {"a": 4.163, "c": 16.638}, "sites": [["Ca", "2d", "1/3", "2/3", 0.1027], ["Bi", "2c", 0, 0, 0.3227], ["Se", "1a", 0, 0, 0], ["Se", "2d", "1/3", "2/3", 0.4147], ["Se", "2d", "1/3", "2/3", 0.7955]], "relaxed_in": "r²SCAN+rVV10", "starting_structure": "a calculated one, made by putting other elements into a structure from the Materials Project or the Crystallography Open Database and relaxing it with the learned potential PET-OMat"}, "ground_state": {"method": "r²SCAN+rVV10", "program": "dft", "energy_above_hull_meV_per_atom": 15, "band_gap_eV": 1.2, "band_gap_with_spin_orbit_eV": 0.51, "magnetic_order": "none"}, "notes_on_the_results": {"notes": ["G₀W₀ starts from r²SCAN without rVV10, whose gap on this structure is 1.23 eV.", "On 72 k-points, with the screening and the empty bands cut off at 100 eV, G₀W₀'s gap is an unconverged 1.49 eV. Extrapolating the mesh, from 36 and 72 points, changes that by 0.00 eV. Extrapolating the basis, by runs with harder PAW files and cutoffs of up to 260 eV on a coarser mesh, and by a remainder that is fitted to higher cutoffs in small cells, changes it by +0.13 eV. The numerical error is about ±0.06 eV, mostly from the basis.", "With the coupling, r²SCAN's least direct gap is 0.53 eV. Its bands are taken not to be inverted, since the states on the gap's two sides don't exchange their weights on the elements."]}, "run_times": {"this_property": ["G₀W₀@r²SCAN quasiparticle energies with their ground state, 3 runs (9 atoms): from 7 s (36 k-points, 632 bands, 100 eV screening cutoff) to 68 s (4 k-points, 2,450 bands, 260 eV screening cutoff) on 16 vCPUs, summing to 2.1 min.", "G₀W₀@r²SCAN quasiparticle energies with their ground state, 3 runs (9 atoms, 4 k-points): from 22 s (632 bands, 100 eV screening cutoff) to 85 s (1,275 bands, 165 eV screening cutoff) on 4 vCPUs (Intel Xeon), summing to 2.5 min.", "r²SCAN+rVV10 single point with band energies (9 atoms, 36 k-points, bands at 13 k-points): 13 s on 4 vCPUs (Intel Xeon).", "r²SCAN single point, 2 runs (9 atoms): 6 s (36 k-points) and 13 s (225 k-points) on 4 vCPUs (AMD EPYC).", "r²SCAN single point with band energies, 2 runs (9 atoms, 36 k-points): 7 s (bands at 5 k-points) and 18 s (bands at 59 k-points) on 4 vCPUs (AMD EPYC).", "r²SCAN+SOC single point with band energies (9 atoms, 36 k-points, with a search for the band edges over many further k-points): 7 s on 16 vCPUs (AMD EPYC).", "r²SCAN+SOC single point with band energies (9 atoms, 36 k-points, bands at 7 k-points): 25 s on 4 vCPUs (Intel Xeon).", "r²SCAN single point with band energies (9 atoms, 36 k-points, bands at 7 k-points): 10 s on 4 vCPUs (Intel Xeon).", "Together these used 52 vCPU-minutes."]}}